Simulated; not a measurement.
{"formula": "CaNiCu", "space_group": "Cm", "property": "relaxed structure and formation energy", "method": {"name": "r²SCAN", "program": "dft", "known_error": "On alloys and other crystals with few anions or none in our tests, it missed measured formation enthalpies by 0.05 eV per atom and volumes by 1.5% on average. Its competing phases and elements may have used any of our builds. Put on one zero, their energies agreed within 0.13 meV per atom in nine of ten, but about one magnetic run in fifty ended in another state."}, "notes": ["A learned potential took the relaxation's first steps, and DFT finished it. No distortion of lower symmetry was looked for, except any that an order of spins or orbitals brings, so the crystal may be unstable against one.", "The hull is built from a list of measured and predicted phases of these elements, in the same method. Most of those were relaxed by a learned potential and then loosely by DFT, which in a few left the potential's cell as it was.", "In our tests the cohesive energies of 22 transition metals missed by 0.4 eV per atom on average, and a compound carries its elements' errors in proportion.", "The states at the Fermi level are averaged over about 0.1 eV.", "A label such as Ca1 counts that element's sites, in the structure's order.", "The formation energy is relative to fcc Ca, ferromagnetic fcc Ni and fcc Cu."], "structure": {"cell": {"a": 10.276, "b": 4.062, "c": 5.581, "beta": 110.29}, "sites": [["Ca", "2a", 0, 0, 0], ["Ca", "2a", 0.2174, 0, 0.612], ["Ni", "2a", 0.3235, 0, 0.1963], ["Ni", "2a", 0.5064, 0, 0.609], ["Cu", "2a", 0.71, 0, 0.0066], ["Cu", "2a", 0.8957, 0, 0.4268]], "relaxed_in": "r²SCAN", "before_relaxation": {"source": "a calculated one from the Alexandria database", "space_group": "Cm", "cell": {"a": 10.379, "b": 4.1, "c": 5.583, "beta": 109.18}, "sites": [["Ca", "2a", 0, 0, 0], ["Ca", "2a", 0.2186, 0, 0.6108], ["Ni", "2a", 0.3262, 0, 0.1926], ["Ni", "2a", 0.5084, 0, 0.6089], ["Cu", "2a", 0.7093, 0, 0.0066], ["Cu", "2a", 0.8956, 0, 0.4284]]}}, "values": {"formation_energy_eV_per_atom": -0.052, "energy_above_hull_meV_per_atom": 64, "cohesive_energy_eV_per_atom": 3.6, "band_gap_eV": 0.0, "states_at_fermi_level_per_eV_per_atom": 0.57, "unenhanced_sommerfeld_coefficient_mJ_per_K2_per_mol_of_atoms": 1.34, "density_g_per_cm3": 4.93, "volume_Å3_per_atom": 18.21, "magnetic_order": "none", "dimensions_of_bonding": 3, "is_polar": true, "nearest_neighbours_Å": {"Ni–Cu": 2.38, "Ca–Ni": 2.89, "Ca–Cu": 2.93}, "neighbours": {"Ca1": "5 Cu at 2.93 to 3.00 Å, 5 Ni (2 at 3.00, 1 at 3.12 and 2 at 3.16 Å) and 4 Ca (1 at 3.37, 2 at 3.59 and 1 at 3.61 Å)", "Ca2": "5 Ni at 2.89 to 3.06 Å, 5 Cu (2 at 3.02, 1 at 3.10 and 2 at 3.14 Å) and 4 Ca (1 at 3.37, 2 at 3.59 and 1 at 3.61 Å)", "Ni1": "4 Cu (2 at 2.38 and 2 at 2.40 Å), 1 Ni at 2.42 Å and 5 Ca at 2.89 to 3.16 Å", "Ni2": "3 Cu (2 at 2.38 and 1 at 2.47 Å), 1 Ni at 2.42 Å and 5 Ca (2 at 2.97, 1 at 2.98 and 2 at 3.00 Å)", "Cu1": "3 Ni (2 at 2.40 and 1 at 2.47 Å), 1 Cu at 2.46 Å and 5 Ca (2 at 2.95, 1 at 2.99 and 2 at 3.02 Å)", "Cu2": "4 Ni at 2.38 Å, 1 Cu at 2.46 Å and 5 Ca at 2.93 to 3.14 Å"}, "lowest_mixture_of_other_formulas": [{"formula": "CaNi2", "space_group": "Fd-3m", "share_of_atoms": 0.5, "formation_energy_eV_per_atom": -0.121, "structure_is_from": "the Materials Project"}, {"formula": "CaCu5", "space_group": "P6/mmm", "share_of_atoms": 0.25, "formation_energy_eV_per_atom": -0.115, "structure_is_from": "the Materials Project"}, {"formula": "CaCu", "space_group": "P2_1/m", "share_of_atoms": 0.25, "formation_energy_eV_per_atom": -0.108, "structure_is_from": "the Materials Project"}], "energy_above_that_mixture_meV_per_atom": 64}, "notes_on_the_results": {"notes": ["Another structure of this formula, one from OQMD in space group Imma, lies 57 meV per atom below the crystal. That structure has a formation energy of −0.109 eV per atom and 15.8 Å³ per atom, and is listed with 6 atoms in its primitive cell. On its own mesh of k-points, that structure's gap is zero in r²SCAN.", "No lower state came from starting with parallel or opposed spins. The first, coarse run had moments, which died in the relaxation."]}, "run_times": {"relaxation_and_ground_state": ["The learned potential PET-OMat, first guess at the structure, which DFT may not use (6 atoms): 6 s on 4 vCPUs (AMD EPYC).", "r²SCAN single point, 11 runs (6 atoms): from 15 s (336 k-points, light settings) to 49 s (784 k-points) on 4 vCPUs (Intel Xeon), summing to 5.1 min.", "r²SCAN single point, 4 runs (12 atoms, spin-polarised, light settings): from 15 s (192 k-points) to 47 s (168 k-points) on 16 vCPUs, summing to 2.1 min.", "r²SCAN relaxation, 3 runs (6 atoms): from 15 s to 51 s (both of those: 360 k-points, spin-polarised, 5 steps) on 16 vCPUs, summing to 91 s.", "r²SCAN single point with band energies (6 atoms, 420 k-points, bands at 596 k-points): 38 s on 16 vCPUs (Intel Xeon).", "Together these used 89 vCPU-minutes."]}}